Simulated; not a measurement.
{"formula": "Sc6MnSb2", "space_group": "P-62m", "property": "magnetic ground state among collinear orders", "method": {"name": "r²SCAN", "program": "dft", "known_error": "On metals of V to Ni other than oxides and halides in our tests, it told rightly whether a magnet has a net moment or is an antiferromagnet in 82 of 96, made strong magnets' net moments 14% too large on average, and gave moments to 13 of 22 that have no magnetic order. Its competing phases and elements may have used one too. Put on one zero, their energies agreed within 0.13 meV per atom in nine of ten, but about one magnetic run in fifty ended in another state."}, "notes": ["The moments are spins alone, and a site's is that within a sphere whose radius is about 0.4 of its atom's shortest bond.", "A label such as Sc1 counts that element's sites, in the structure's order.", "The values with spin–orbit coupling rest on a further run, with no atom moved and the spins started along c. All the others leave it out.", "The polarisation is averaged over about 0.1 eV.", "Moments that are too large can reverse the polarisation's sign, as they do in iron.", "In our tests r²SCAN made most magnetic metals' net moments too large, a few by over half. A weak moment can be several times too large, and even a large one may not be real."], "caution": "Some of these results are doubtful; see the notes after them.", "values": {"magnetic_order": "ferrimagnetic", "kind_of_order_is_decided_in_this_method": true, "net_moment_μB_per_formula_unit": 1.22, "magnetisation_T": 0.069, "site_moments_μB": {"Sc1": 0.46, "Sc2": 0.42, "Mn": -3.45}, "spin_polarisation_at_fermi_level_percent": 11, "with_spin_orbit": {"sizes_of_spin_moments_μB": {"Sc": 0.44, "Mn": 3.44}, "net_spin_moment_μB_per_formula_unit": 1.23}, "without_it_on_the_same_k_points": {"sizes_of_spin_moments_μB": {"Sc": 0.44, "Mn": 3.44}, "net_spin_moment_μB_per_formula_unit": 1.23}, "list_of_orders": [{"order": "parallel spins on Mn", "energy_meV_per_magnetic_atom": 0}, {"order": "spins opposed in none of the Mn–Mn pairs at 4.12 Å and 1/3 at 7.59 Å", "energy_meV_per_magnetic_atom": 36}, {"order": "spins opposed in none of the Mn–Mn pairs at 4.12 Å and 2/3 at 7.59 Å", "energy_meV_per_magnetic_atom": 71}, {"order": "spins opposed in all of the Mn–Mn pairs at 4.12 Å and none at 7.59 Å", "energy_meV_per_magnetic_atom": 133}]}, "structure": {"cell": {"a": 7.59, "c": 4.122}, "sites": [["Sc", "3f", 0.4004, 0, 0], ["Sc", "3g", 0.7629, 0, 0.5], ["Mn", "1a", 0, 0, 0], ["Sb", "2d", "1/3", "2/3", 0.5]], "relaxed_in": "r²SCAN", "starting_structure": "a calculated one, made by putting other elements into a structure from the Materials Project or the Crystallography Open Database and relaxing it with the learned potential PET-OMat"}, "ground_state": {"method": "r²SCAN", "program": "dft", "energy_above_hull_meV_per_atom": 0}, "notes_on_the_results": {"notes": ["By their coarse meshes of k-points, the list's energies can be several meV off.", "The largest moments, on Mn, are outweighed by an opposed spin that is spread over the other atoms and between them.", "This is the lowest state found from six collinear starts. The list's distances and energies, per Mn, are from rougher runs with fewer k-points, on the structure relaxed from parallel spins. With the two compared states relaxed and with the full k-points, the best other state of short period whose large spins aren't parallel (spins opposed in none of the pairs at 4.12 Å and 2/3 at 7.59 Å) lies 62 meV per Mn higher. An order that turns over less often, as with two layers up and two down, or unevenly, as with one spin in four, lies closer to parallel spins, at +31 meV per Mn with the full k-points, but isn't counted as the best other state. The list leaves out further states, from +155 up."]}}